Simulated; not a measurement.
{"formula": "Ga4BiAs3", "space_group": "Amm2", "property": "thermal expansion", "method": {"name": "the quasi-harmonic approximation to first order (Grüneisen's relation), by finite displacements in r²SCAN+rVV10", "program": "The DFT code for the forces and stresses, with our own scripts for the phonons and their sums", "known_error": "In our test of r²SCAN on 24 metals, mostly elements, the mean coefficient near 300 K was typically 10% from the measured one, and nine in ten were within 27%, while along an axis r²SCAN and PBEsol differed by up to 7 × 10⁻⁶/K in seven metals, and by 17 in a layered one."}, "notes": ["The phonons are frozen waves at 6 special wavevectors, in supercells of up to 32 atoms, with the crystal pulled and pushed by up to 0.8%.", "The modes and the stiffness are kept as at 0 K, so above 300 K a real crystal's coefficient usually rises further than these do.", "The full quasi-harmonic approximation, which lets the crystal soften as it swells and here, as a simplification, takes each frequency as a straight line in the strain, is no surer than the first order.", "The listed modes are at the volume of 0 K, and their Grüneisen parameters are for pressure from all sides. A single mode's is less sure than a group's, above all at a low frequency.", "In a metal the axes are much less sure than their mean.", "Left out are defects, melting and other changes of phase, and any anharmonicity beyond the modes' shift with strain.", "A mean coefficient is over the directions, and at one temperature unless a range is named. The bulk moduli are Reuss's bound. Those at 0 and 300 K are the static lattice's at those temperatures' volumes, so they have only the softening that comes from swelling. The modes are grouped by frequency, and their Grüneisen parameters are weighted by heat capacity. Those, the thermal pressures and any compliances are at the volume of 0 K with zero-point motion, and the mean coefficient is the thermal pressure over three times the modulus there.", "Wavevectors q are in the reciprocal axes of the conventional cell.", "The vibrations are calculated without spin–orbit coupling, which can shift them with such heavy atoms."], "caution": "The crystal's structure or ground state is in some doubt; see the notes after the results.", "structure": {"cell": {"a": 4.104, "b": 8.231, "c": 11.665}, "sites": [["Ga", "2a", 0, 0, 0], ["Ga", "2a", 0, 0, 0.4841], ["Ga", "4e", 0.5, 0.2371, 0.2298], ["Bi", "2b", 0.5, 0, 0.8603], ["As", "2b", 0.5, 0, 0.3599], ["As", "4d", 0, 0.2495, 0.6109]], "relaxed_in": "r²SCAN+rVV10", "starting_structure": "a calculated one from the Alexandria database"}, "values": {"mean_linear_expansion_at_300_K_1e-6_per_K": 6.6, "expansion_by_axis_at_300_K_1e-6_per_K": {"a": 6.0, "b": 6.5, "c": 7.4}, "thermal_pressure_by_axis_at_300_K_MPa_per_K": {"a": 1.2, "b": 1.3, "c": 1.3}, "compliances_at_0_K_per_TPa": {"S11": 9.88, "S22": 9.83, "S33": 13.9, "S12": -0.25, "S13": -4.29, "S23": -4.33}, "mean_linear_expansion_by_temperature_1e-6_per_K": {"100 K": 3.2, "200 K": 5.9, "300 K": 6.6, "400 K": 6.9, "500 K": 7.1, "700 K": 7.2, "1000 K": 7.3, "1300 K": 7.4}, "mean_linear_expansion_from_300_to_1000_K_1e-6_per_K": 7.2, "fully_quasi_harmonic_expansion_at_300_K_1e-6_per_K": 6.8, "mean_gruneisen_parameter_at_300_K": 0.79, "mean_frequency_by_third_of_the_modes_cm-1": {"lowest": 67, "middle": 179, "highest": 240}, "gruneisen_parameter_by_third_of_the_modes": {"lowest": -0.2, "middle": 1.2, "highest": 1.4}, "part_of_mean_expansion_by_third_of_the_modes_1e-6_per_K": {"lowest": -0.7, "middle": 3.5, "highest": 3.8}, "thermal_pressure_at_300_K_MPa_per_K": 1.3, "zero_point_swelling_percent_of_volume": 0.36, "volume_at_300_K_Å3_per_atom": 24.8, "density_at_300_K_g_per_cm3": 5.96, "static_bulk_modulus_GPa": 64, "bulk_modulus_at_0_K_GPa": 63, "bulk_modulus_at_300_K_GPa": 62, "heat_capacity_at_constant_pressure_at_300_K_J_per_K_mol_atoms": 23.6, "specific_heat_at_300_K_J_per_g_K": 0.265, "calculated_wavevectors": [{"at": "q = (0, 1/2, 0)", "percent_of_zone": 12.5, "modes_as_cm-1_and_gruneisen_parameter": [[32, -1.5], [48, -0.7], [50, 0.3], [61, -0.6], [63, 0.4], [69, 0.3], [77, -0.5], [81, 0.8], [95, 0.5], [136, 1.1], [143, 1.1], [171, 1.33], [196, 1.36], [215, 1.26], [217, 1.31], [223, 1.36], [226, 1.66], [235, 1.45], [237, 1.35], [239, 1.59], [242, 1.49], [245, 1.35], [256, 1.26], [263, 1.31]]}, {"at": "q = (0, 0, 1/2)", "percent_of_zone": 12.5, "modes_as_cm-1_and_gruneisen_parameter": [[31, -1.2], [36, 0.2], [47, -0.7], [56, 1.1], [62, -0.7], [63, -0.7], [70, 0.3], [73, -0.1], [76, -0.5], [154, 1.0], [157, 1.1], [168, 1.2], [202, 1.62], [215, 1.33], [216, 1.27], [220, 1.39], [226, 1.65], [234, 1.33], [240, 1.6], [242, 1.48], [244, 1.28], [248, 1.37], [257, 1.39], [260, 1.18]]}, {"at": "q = (1/4, 1/2, 0)", "percent_of_zone": 25.0, "modes_as_cm-1_and_gruneisen_parameter": [[47, -0.5], [50, -0.5], [69, -0.1], [70, 0.0], [70, 0.1], [84, 0.0], [95, 0.4], [103, 0.2], [118, 1.2], [137, 1.1], [147, 1.1], [168, 1.3], [190, 1.28], [207, 1.38], [211, 1.38], [218, 1.63], [219, 1.38], [230, 1.6], [233, 1.49], [238, 1.61], [241, 1.38], [247, 1.44], [255, 1.26], [263, 1.29]]}, {"at": "q = (1/4, 0, 1/2)", "percent_of_zone": 25.0, "modes_as_cm-1_and_gruneisen_parameter": [[39, -0.7], [40, -0.7], [62, -0.7], [64, -0.4], [69, -0.7], [69, 0.0], [95, 0.2], [100, 0.3], [116, 1.2], [153, 1.1], [155, 1.2], [166, 1.2], [201, 1.46], [208, 1.33], [214, 1.48], [215, 1.6], [220, 1.32], [232, 1.48], [237, 1.51], [239, 1.55], [246, 1.45], [246, 1.27], [255, 1.23], [257, 1.42]]}, {"at": "q = (1/2, 1/2, 0)", "percent_of_zone": 12.5, "modes_as_cm-1_and_gruneisen_parameter": [[52, -0.8], [58, -0.5], [63, 0.0], [78, -0.2], [83, -0.1], [86, -0.1], [93, 0.1], [95, 0.3], [147, 1.1], [160, 1.1], [161, 1.2], [168, 1.0], [199, 1.53], [203, 1.43], [215, 1.44], [217, 1.31], [220, 1.6], [223, 1.8], [226, 1.39], [231, 1.64], [239, 1.51], [243, 1.36], [247, 1.42], [261, 1.39]]}, {"at": "q = (1/2, 0, 1/2)", "percent_of_zone": 12.5, "modes_as_cm-1_and_gruneisen_parameter": [[47, -0.9], [55, -0.5], [58, -0.5], [62, -0.8], [79, -0.4], [84, 0.1], [87, -0.1], [88, -0.3], [150, 0.9], [168, 0.9], [177, 1.25], [179, 1.33], [199, 1.32], [205, 1.31], [214, 1.56], [218, 1.34], [221, 1.42], [222, 1.8], [223, 1.41], [230, 1.68], [243, 1.49], [244, 1.53], [250, 1.26], [256, 1.44]]}]}, "ground_state": {"method": "r²SCAN+rVV10", "program": "dft", "energy_above_hull_meV_per_atom": 61, "magnetic_order": "none"}, "notes_on_the_results": {"notes": ["As a check, a set that samples the zone more coarsely (2 special wavevectors, in supercells of up to 48 atoms) gives a mean coefficient of 6.8 × 10⁻⁶/K and a mean Grüneisen parameter of 0.82, both at 300 K. Along an axis the two sets' coefficients differ by up to 1.2 × 10⁻⁶/K. Both sets were chosen by the learned potentials PET-OMAD and PET-MAD, which give 7.6 and 7.4 × 10⁻⁶/K for the mean coefficient at 300 K, on structures that the potentials relaxed and DFT didn't.", "In the coarser set of wavevectors, the Grüneisen parameters of the groups of modes differ by up to 0.04, and their mean frequencies by up to 4%.", "Modes with a negative Grüneisen parameter cancel 13% of what the rest adds to the mean coefficient. In the coarser set that share is 11%.", "In DFT the crystal has no imaginary mode at the wavevectors that were calculated for these numbers, near the volume that zero-point motion gives it. The electrons are smeared by 0.25 eV, which can hide an instability that comes from states near the Fermi level. The crystal is stable throughout the zone in the learned potentials PET-OMAD, PET-MAD and PET-OMat, on structures that the potentials relaxed and DFT didn't.", "A separate calculation of its harmonic spectrum, by frozen waves, found no imaginary mode at its own wavevectors.", "The remaining notes are on the crystal's structure and ground state.", "The ground state's bands, in r²SCAN+rVV10, touch or overlap only slightly, and that functional can close a real gap."]}, "run_times": {"this_property": ["The learned potential PET-OMAD, relaxation, and quasi-harmonic phonons in supercells (8-atom unit cell): 1.7 min on 4 vCPUs (AMD EPYC).", "The learned potential PET-MAD, relaxation, and quasi-harmonic phonons in supercells (8-atom unit cell): 2.6 min on 4 vCPUs (AMD EPYC).", "The learned potential PET-OMat, relaxation, and quasi-harmonic phonons in supercells (8-atom unit cell): 1.7 min on 4 vCPUs (AMD EPYC).", "r²SCAN+rVV10 single point, 30 runs (8 atoms, 432 k-points): 33 to 68 s each on 4 vCPUs (Intel Xeon), summing to 28 min.", "r²SCAN+rVV10 single point, 504 runs: from 8 s (16 atoms, 64 k-points) to 8.5 min (48 atoms, 24 k-points) on 16 vCPUs, summing to 13 h.", "Together these used 202 vCPU-hours."]}}